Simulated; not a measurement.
{"formula": "In2SbAs", "space_group": "P-4m2", "property": "Bader charges", "method": {"name": "r²SCAN+rVV10, with Bader's analysis of the density", "program": "our DFT code", "known_error": "In our tests on over 100 crystals, our DFT code's and VASP's mean charges of an element differed by 0.01 e in the median, and by about 0.3 e at most, in perchlorates, where our DFT code's match a calculation with all the electrons."}, "notes": ["A Bader charge is not an oxidation state: in a salt it's usually smaller, and in an alloy it also counts how the atoms share the space.", "Our own script averages the atoms' charges, and gives any maximum of the density on a bond between two like atoms of a non-metal or metalloid to those atoms.", "Electrons between the atoms, as in an electride, count as an atom's unless the density has a maximum there.", "The values leave out spin–orbit coupling."], "caution": "The crystal's structure or ground state is in some doubt; see the notes after the results.", "values": {"mean_charges_e": {"In": 0.68, "Sb": -0.55, "As": -0.81}, "mean_basin_volumes_Å3": {"In": 25.5, "Sb": 40.3, "As": 34.0}}, "structure": {"cell": {"a": 4.456, "c": 6.309}, "sites": [["In", "2g", 0, 0.5, 0.2669], ["Sb", "1a", 0, 0, 0], ["As", "1c", 0.5, 0.5, 0.5]], "relaxed_in": "r²SCAN+rVV10", "starting_structure": "an ordered model of a disordered alloy, made by putting other elements into a structure from the Materials Project or the Crystallography Open Database and relaxing it with the learned potential PET-OMat"}, "ground_state": {"method": "r²SCAN+rVV10", "program": "our DFT code", "energy_above_hull_meV_per_atom": 23, "magnetic_order": "none"}, "notes_on_the_results": {"notes": ["The remaining notes are on the crystal's structure and ground state.", "Another structure of this formula, one from Alexandria in space group I-42d, lies 13 meV per atom below the crystal.", "The ground state's bands, in r²SCAN+rVV10, touch or overlap only slightly, and that functional can close a real gap."]}, "run_times": {"this_property": ["Our DFT code, r²SCAN+rVV10 single point with Bader charges (4 atoms, 1,694 k-points): 23 s on 4 vCPUs (AMD EPYC)."]}}